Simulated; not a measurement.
{"formula": "CaNb3Se6", "space_group": "P6_3/mcm", "property": "relaxed structure and formation energy", "method": {"name": "r²SCAN", "program": "dft", "known_error": "On compounds other than oxides and halides in our tests, it missed measured formation enthalpies by 0.06 eV per atom and volumes by 1.6% on average. Its competing phases and elements may have used any of our builds. Put on one zero, their energies agreed within 0.13 meV per atom in nine of ten, but about one magnetic run in fifty ended in another state."}, "notes": ["A learned potential took the relaxation's first steps, and DFT finished it. No distortion of lower symmetry was looked for, except any that an order of spins or orbitals brings, so the crystal may be unstable against one.", "The hull is built from a list of measured and predicted phases of these elements, in the same method. Most of those were relaxed by a learned potential and then loosely by DFT, which in a few left the potential's cell as it was.", "In our tests the cohesive energies of 22 transition metals missed by 0.4 eV per atom on average, and a compound carries its elements' errors in proportion.", "The states at the Fermi level are averaged over about 0.1 eV.", "A label such as Nb1 counts that element's sites, in the structure's order.", "The formation energy is relative to fcc Ca, bcc Nb and trigonal Se.", "Our list of phases has no other structure of this formula, so none was compared."], "caution": "Some of these results are doubtful; see the notes after them.", "structure": {"cell": {"a": 6.074, "c": 14.845}, "sites": [["Ca", "2b", 0, 0, 0], ["Nb", "2a", 0, 0, 0.25], ["Nb", "4c", "1/3", "2/3", 0.25], ["Se", "12k", 0.3373, 0, 0.1388]], "relaxed_in": "r²SCAN", "before_relaxation": {"source": "a guess, made by putting other elements into another crystal's structure, and relaxing or resizing it with learned potentials", "space_group": "P6_3/mcm", "cell": {"a": 6.106, "c": 14.785}, "sites": [["Ca", "2b", 0, 0, 0], ["Nb", "2a", 0, 0, 0.25], ["Nb", "4c", "1/3", "2/3", 0.25], ["Se", "12k", 0.3373, 0, 0.1384]]}}, "values": {"formation_energy_eV_per_atom": -1.308, "energy_above_hull_meV_per_atom": 0, "cohesive_energy_eV_per_atom": 4.96, "band_gap_eV": 0.0, "states_at_fermi_level_per_eV_per_atom": 0.41, "unenhanced_sommerfeld_coefficient_mJ_per_K2_per_mol_of_atoms": 0.97, "density_g_per_cm3": 5.55, "volume_Å3_per_atom": 23.72, "magnetic_order": "none", "list_of_orders": [{"order": "parallel spins", "energy_meV_per_magnetic_atom": -0.9}, {"order": "no moments", "energy_meV_per_magnetic_atom": 0}], "dimensions_of_bonding": 3, "is_polar": false, "nearest_neighbours_Å": {"Nb–Se": 2.6, "Ca–Se": 2.91}, "neighbours": {"Ca": "6 Se at 2.91 Å [CaSe₆ octahedron, angles 75 to 105°]", "Nb1": "6 Se at 2.63 Å and 6 Nb at 3.51 Å [NbSe₆ trigonal prism]", "Nb2": "6 Se at 2.60 Å and 6 Nb at 3.51 Å [NbSe₆ trigonal prism]", "Se": "3 Nb (2 at 2.60 and 1 at 2.63 Å) and 1 Ca at 2.91 Å"}, "shortest_distances_of_other_pairs_Å": {"Ca–Nb": 3.71}, "lowest_mixture_of_other_formulas": [{"formula": "Nb5Se8", "space_group": "P6_3/mmc", "share_of_atoms": 0.65, "formation_energy_eV_per_atom": -1.043, "structure_is_by_analogy": true}, {"formula": "CaSe", "space_group": "Fm-3m", "share_of_atoms": 0.2, "formation_energy_eV_per_atom": -2.324, "structure_is_from": "the Materials Project"}, {"formula": "NbSe2", "space_group": "P6_3/mmc", "share_of_atoms": 0.15, "formation_energy_eV_per_atom": -1.006, "structure_is_from": "the Materials Project"}], "energy_above_that_mixture_meV_per_atom": -14}, "notes_on_the_results": {"notes": ["Through its 6 Se, Ca shares faces with 2 Nb, and corners with 12 Nb. Through its 6 Se, Nb1 shares faces with 2 Ca, and edges with 6 Nb. Through its 6 Se, Nb2 shares edges with 6 Nb, and corners with 6 Ca.", "The relaxed crystal is itself among the listed phases, one built by analogy with a form of PbNb₃S₆.", "This is the lowest state found from nine collinear starts. The list's distances and energies, per Nb, are from rougher runs with fewer k-points, on the structure relaxed from parallel spins. With the two compared states relaxed and with the full k-points, the lowest of them loses its moments."]}, "run_times": {"relaxation_and_ground_state": ["The learned potential PET-MAD, first guess at the structure, which DFT may not use (20 atoms): 15 s on 4 vCPUs (AMD EPYC).", "r²SCAN single point, 2 runs (20 atoms): 17 s (108 k-points, light settings) and 26 s (32 k-points, spin-polarised) on 4 vCPUs (AMD EPYC).", "r²SCAN single point, 14 runs: from 12 s (20 atoms, 108 k-points, spin-polarised, light settings) to 35 s (20 atoms, 256 k-points, spin-polarised) on 16 vCPUs (AMD EPYC), summing to 5.0 min.", "r²SCAN relaxation, 2 runs (20 atoms): 17 s (108 k-points, 5 steps) and 23 s (256 k-points, 4 steps) on 16 vCPUs (AMD EPYC).", "r²SCAN single point with band energies (20 atoms, 147 k-points, bands at 72 k-points): 21 s on 16 vCPUs (AMD EPYC).", "Together these used 1.7 vCPU-hours."]}}